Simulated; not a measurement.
{"material": "amorphous Si₆₄Al₃₁Mg₅ oxide", "family": "silicate glasses and oxynitrides", "design": {"base": "Si", "second": "Al", "second_percent": 31, "third": "Mg", "third_percent": 5, "fourth": null, "fourth_percent": 0, "nitrogen": 0}, "nominal_atomic_percent": {"Al": 11.09, "Mg": 1.79, "O": 64.22, "Si": 22.9}, "method": "One cell of this glass, which learned potentials quenched from the melt and DFT then relaxed. One cell's values scatter about the glass's. Springs kept the hot anions from pairing. So fast a quench leaves more disorder than a real glass has, and the composition may really crystallise or unmix. VASP then calculated the cells in r²SCAN+rVV10 at one k-point, without spin. A cell counts as relaxed if no force is over 0.15 eV/Å. A learned potential proposes how the ions follow a strain or a field, and directions in which it slides are pinned. That can leave one cell's modulus a fifth too high. The moduli are Voigt's averages, an upper bound. Neighbours are counted within 1.32 times the cation's usual distance to its three nearest anions, and their means are over the cations. The mean bond length averages each kind of bond's median. The formation energy is from the elements' crystals and molecules, whose runs had their own cutoff and k-meshes, with no correction. The electrons' responses are plain r²SCAN's. The spectrum is of independent electrons on a finer mesh, with the empty bands raised by HSE06's shift. Tauc's line is fitted where α is 30,000 to 200,000 per cm, and no gap is given where it ends well below the cells' lowest transitions. The index is at 633 nm, from ε∞ in a finite field, with that spectrum's dispersion.", "check_against_measurements": {"summary": "Against measurements on dense films and bulk glasses of oxides and oxynitrides, this method's mean error, and its root-mean-square error in a change, were: density 1% low and 5% (45 cases); Young's modulus 18% low and 21% (29 cases); index 1% high and 3% (34 cases); dielectric constant κ 3% low and 37% (76 cases); Tauc gap 13% low and 23% (31 cases, and 1 with no value). Over amorphous materials of all sorts, they were 1% high and 2% for 50 bond lengths, and 1% high and 13% for 53 coordination numbers. No formation energy or thermal conductivity was compared.", "properties": {"density": {"bar": "met", "least_change_taken_as_resolved": "12%"}, "Young's modulus": {"bar": "missed, with an error in a change of 21% (23% among films), against a bar of 11% and 64% for predicting no change", "least_change_taken_as_resolved": "26%"}, "refractive index": {"bar": "missed, with an error in a change of 4.1% among films, against a bar of 3.5% and 19% for predicting no change", "least_change_taken_as_resolved": "7%"}, "dielectric constant κ": {"bar": "missed, with an error in a change of 37% (45% among films), against a bar of 15% and 90% for predicting no change", "least_change_taken_as_resolved": "57%"}, "Tauc gap": {"bar": "missed, with an error in a change of 23%, against a bar of 9% and 39% for predicting no change", "least_change_taken_as_resolved": "26%"}, "mean bond length": {"bar": "missed, with an error in a change of 2.7% among films, against a bar of 2% and 22% for predicting no change", "least_change_taken_as_resolved": "4%"}, "mean coordination number": {"bar": "missed, with an error in a change of 13% (15% among films), against a bar of 10% and 69% for predicting no change", "least_change_taken_as_resolved": "17%"}}}, "atoms_in_the_cell": {"Al": 12, "Mg": 2, "O": 66, "Si": 23}, "density_g_per_cm3": 2.412, "youngs_modulus_gpa": 70.253, "mean_coordination": 4.162, "mean_bond_length_angstrom": 1.698, "formation_energy_ev_per_atom": -2.99, "bulk_modulus_gpa": 45.228, "shear_modulus_gpa": 28.302, "failures": [], "structure_from_the_learned_potential": {"cubic_cell_side_angstrom": 11.3, "positions_angstrom": {"Al": [[10.837, 7.624, 5.394], [9.351, 10.348, 9.449], [7.691, 1.137, 3.035], [5.094, 4.156, 0.241], [10.312, 2.672, 1.849], [0.845, 5.911, 8.116], [5.453, 1.609, 7.182], [10.252, 0.223, 2.722], [6.846, 5.932, 2.275], [4.957, 7.658, 4.429], [10.686, 4.64, 4.449], [2.194, 3.408, 3.67]], "Mg": [[1.992, 1.331, 1.776], [1.95, 6.732, 4.562]], "O": [[2.994, 4.977, 3.737], [0.278, 8.056, 0.509], [9.086, 8.934, 11.196], [4.744, 2.612, 0.948], [0.773, 3.553, 4.758], [9.729, 6.39, 0.083], [10.927, 7.018, 7.061], [9.801, 3.913, 3.046], [6.835, 5.092, 8.678], [7.527, 10.723, 9.022], [3.553, 8.944, 0.995], [1.055, 8.567, 5.098], [0.069, 6.226, 4.478], [0.11, 7.408, 9.438], [4.333, 9.042, 3.59], [7.797, 7.295, 1.717], [7.467, 5.144, 3.655], [0.154, 1.501, 2.605], [1.074, 5.793, 0.679], [6.975, 7.701, 7.973], [8.991, 10.816, 6.388], [10.561, 10.102, 1.824], [8.711, 11.057, 3.763], [1.251, 0.923, 0.082], [6.36, 4.956, 0.989], [11.152, 2.677, 9.161], [6.546, 10.012, 6.777], [0.992, 0.381, 8.704], [2.196, 11.085, 5.287], [9.518, 8.644, 5.003], [5.153, 6.46, 3.004], [4.53, 8.366, 7.38], [9.279, 4.337, 5.4], [9.077, 6.416, 8.654], [2.421, 2.338, 6.217], [5.14, 9.932, 10.338], [3.561, 5.142, 1.129], [0.176, 5.177, 9.737], [6.184, 0.765, 2.316], [6.297, 7.829, 5.433], [11.015, 10.723, 4.433], [1.75, 3.47, 1.983], [4.657, 4.37, 9.909], [6.328, 0.815, 11.003], [9.607, 9.051, 8.346], [4.564, 1.0, 5.787], [0.958, 4.429, 7.179], [4.591, 5.746, 7.615], [3.643, 6.97, 5.447], [7.324, 7.085, 10.44], [9.697, 0.569, 8.668], [1.889, 3.626, 10.728], [2.244, 6.85, 7.71], [10.684, 3.428, 0.345], [9.06, 1.39, 1.914], [2.459, 10.17, 10.296], [1.903, 9.854, 2.976], [7.165, 1.281, 6.983], [2.888, 1.802, 3.737], [2.692, 7.244, 2.717], [10.979, 10.313, 10.475], [5.23, 3.264, 7.529], [3.976, 0.184, 0.862], [11.217, 1.91, 6.769], [5.139, 0.606, 8.603], [7.688, 2.499, 4.076]], "Si": [[1.183, 11.172, 10.23], [0.003, 6.599, 10.971], [10.143, 7.579, 8.394], [3.091, 1.163, 5.27], [0.27, 3.625, 10.339], [10.616, 9.317, 0.478], [8.436, 7.375, 0.264], [11.033, 1.34, 8.286], [5.363, 1.138, 0.999], [3.15, 8.87, 2.546], [3.791, 10.135, 11.216], [8.368, 3.929, 4.118], [3.715, 6.976, 7.114], [5.3, 4.545, 8.446], [0.991, 3.065, 6.371], [1.254, 10.061, 4.49], [6.094, 8.474, 6.89], [6.006, 11.191, 9.705], [7.629, 11.11, 7.243], [3.675, 5.91, 2.598], [2.018, 4.5, 0.765], [7.485, 6.521, 8.926], [9.455, 10.235, 4.975]]}}, "structure_relaxed_by_dft": {"cubic_cell_side_angstrom": 11.26, "positions_angstrom": {"Al": [[10.798, 7.589, 5.362], [9.307, 10.286, 9.452], [7.647, 1.122, 3.045], [5.079, 4.144, 0.253], [10.262, 2.66, 1.838], [0.842, 5.894, 8.078], [5.439, 1.594, 7.166], [10.203, 0.228, 2.728], [6.819, 5.923, 2.28], [4.955, 7.65, 4.398], [10.649, 4.617, 4.428], [2.198, 3.379, 3.656]], "Mg": [[1.981, 1.316, 1.76], [1.948, 6.691, 4.561]], "O": [[2.987, 4.952, 3.727], [0.288, 8.026, 0.522], [9.056, 8.92, 11.136], [4.695, 2.607, 0.958], [0.772, 3.531, 4.731], [9.69, 6.378, 0.092], [10.894, 6.988, 7.026], [9.753, 3.899, 3.036], [6.82, 5.06, 8.64], [7.5, 10.676, 9.021], [3.527, 8.886, 0.974], [1.056, 8.526, 5.077], [0.07, 6.199, 4.443], [0.12, 7.392, 9.404], [4.321, 9.028, 3.56], [7.754, 7.295, 1.718], [7.422, 5.128, 3.662], [0.151, 1.496, 2.593], [1.075, 5.766, 0.682], [6.963, 7.674, 7.93], [8.999, 10.809, 6.377], [10.508, 10.072, 1.824], [8.662, 11.009, 3.757], [1.244, 0.935, 0.058], [6.36, 4.924, 0.998], [11.096, 2.668, 9.112], [6.567, 10.004, 6.76], [0.972, 0.375, 8.642], [2.195, 11.029, 5.285], [9.472, 8.606, 4.992], [5.138, 6.45, 2.987], [4.529, 8.369, 7.344], [9.254, 4.327, 5.4], [9.056, 6.386, 8.632], [2.415, 2.311, 6.197], [5.138, 9.876, 10.317], [3.559, 5.125, 1.116], [0.177, 5.165, 9.697], [6.137, 0.757, 2.326], [6.299, 7.831, 5.394], [10.973, 10.685, 4.415], [1.761, 3.443, 1.969], [4.65, 4.358, 9.883], [6.29, 0.823, 10.974], [9.57, 9.026, 8.308], [4.575, 0.982, 5.764], [0.963, 4.411, 7.148], [4.582, 5.749, 7.601], [3.649, 6.961, 5.417], [7.287, 7.073, 10.395], [9.631, 0.555, 8.65], [1.888, 3.609, 10.667], [2.235, 6.841, 7.665], [10.645, 3.417, 0.343], [9.008, 1.389, 1.918], [2.451, 10.127, 10.234], [1.887, 9.832, 2.952], [7.162, 1.309, 7.011], [2.893, 1.775, 3.72], [2.674, 7.217, 2.717], [10.95, 10.274, 10.435], [5.179, 3.247, 7.498], [3.942, 0.171, 0.858], [11.148, 1.899, 6.72], [5.11, 0.588, 8.577], [7.653, 2.48, 4.095]], "Si": [[1.178, 11.135, 10.172], [0.008, 6.574, 10.933], [10.113, 7.557, 8.358], [3.098, 1.141, 5.251], [0.264, 3.608, 10.291], [10.591, 9.29, 0.481], [8.395, 7.361, 0.263], [10.964, 1.331, 8.24], [5.321, 1.132, 1.008], [3.128, 8.84, 2.526], [3.772, 10.081, 11.166], [8.328, 3.914, 4.126], [3.712, 6.976, 7.083], [5.279, 4.529, 8.412], [0.985, 3.044, 6.342], [1.25, 10.022, 4.472], [6.096, 8.472, 6.855], [5.983, 11.145, 9.682], [7.648, 11.1, 7.254], [3.664, 5.888, 2.587], [2.021, 4.472, 0.752], [7.463, 6.495, 8.886], [9.418, 10.198, 4.964]]}}, "run_times": ["melt and quench on the learned potential PET-MAD-S 1.6 (with VASP's single points, to correct its pressure), 6 runs (98 to 103 atoms): 5,614 to 14,875 s each on 4 vCPUs (AMD EPYC).", "r²SCAN+rVV10 relaxation in VASP, 6 runs (98 to 103 atoms): 253 to 376 s each on 16 vCPUs (AMD EPYC, Intel Xeon).", "r²SCAN response to a field in VASP, 4 runs (98 to 103 atoms): 620 to 1,211 s each on 16 vCPUs (AMD EPYC, Intel Xeon).", "r²SCAN response to a field in VASP (again, by damped steps, as the Born charges had missed their sum rule), 4 runs (98 to 103 atoms): 965 to 1,808 s each on 16 vCPUs (AMD EPYC, Intel Xeon).", "r²SCAN+rVV10 force constants in VASP, 4 runs (98 to 103 atoms): 396 to 590 s each on 16 vCPUs (AMD EPYC, Intel Xeon).", "r²SCAN+rVV10 elastic constants in VASP, 6 runs (98 to 103 atoms): 452 to 1,041 s each on 16 vCPUs (AMD EPYC, Intel Xeon).", "HSE06 levels in VASP, 4 runs (98 to 103 atoms): 117 to 146 s each on 16 vCPUs (AMD EPYC).", "r²SCAN optical spectrum in VASP, 4 runs (98 to 103 atoms): 517 to 740 s each on 16 vCPUs (AMD EPYC)."]}